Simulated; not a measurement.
{"formula": "SrGeO3", "space_group": "Pm-3m", "property": "relaxed structure and ground state", "method": {"name": "LAK", "program": "VASP 6.6.1", "in_general": "The crystal is relaxed with density functional theory in VASP, a plane-wave PAW code, using LAK, a meta-GGA functional, with spin. DFT starts from a learned potential's guess (PET-MAD or PET-OMat) where that lies near the starting structure, and from the starting structure too where the guess goes far. A few collinear magnetic orders are tried wherever a moment survives, and the relaxation keeps the starting symmetry unless such an order lowers it. All this is at 0 K, for perfectly ordered crystals, without zero-point energy, spin–orbit coupling, a Hubbard U or long-range dispersion forces. VASP gives the energies, forces and stresses, and our own optimiser moves the atoms and the cell, with the stress corrected for the finite cutoff."}, "structure": {"cell": {"a": 3.834}, "sites": [["Sr", "1a", 0, 0, 0], ["Ge", "1b", 0.5, 0.5, 0.5], ["O", "3c", 0, 0.5, 0.5]], "relaxed_in": "LAK", "starting_structure": "a measured one from the Crystallography Open Database", "before_relaxation": {"space_group": "Pm-3m", "cell": {"a": 3.797}, "sites": [["Sr", "1a", 0, 0, 0], ["Ge", "1b", 0.5, 0.5, 0.5], ["O", "3c", 0, 0.5, 0.5]]}}, "values": {"volume_Å3_per_atom": 11.27, "density_g_per_cm3": 6.14, "formation_energy_eV_per_atom": -2.408, "band_gap_eV": 1.0, "least_direct_gap_eV": 1.78, "magnetic_order": "none"}, "measured": ["Measured at 298 K: a = 3.797 Å (Nakatsuka et al., Journal of Mineralogical and Petrological Sciences 113, 280, 2018; COD 1551299). That crystal was made under high pressure. The relaxed volume is 3.0% larger."], "notes_on_the_results": {"notes": ["Relaxed SrGeO₃: space group Pm-3m, 5 atoms in the primitive cell, 11.27 Å³ per atom, 6.14 g/cm³", "Neighbours: Sr has 12 O at 2.71 Å [SrO₁₂ cuboctahedron]. Ge has 6 O at 1.92 Å [GeO₆ octahedron]. O has 2 Ge at 1.92 Å (180° apart) and 4 Sr at 2.71 Å. The shortest Sr–Ge distance is 3.32 Å, Sr–Sr 3.83 Å and Ge–Ge 3.83 Å.", "Formation energy: −2.408 eV per atom, from fcc Sr (space group Fm-3m), Ge (space group Fd-3m) and O₂ molecules.", "Magnetism: no moments survive from a start with parallel spins.", "Band gap (LAK): 1.00 eV, indirect, from R to Γ. The least direct gap is 1.78 eV, at Γ."]}, "run_times": {"this_calculation": ["The learned potential PET-MAD, first guess at the structure, which DFT may not use (5 atoms): 11 s on 4 vCPUs (Intel Xeon).", "VASP, LAK single point, 2 runs (5 atoms): 35 s (500 k-points) and 41 s (5×5×5 k-mesh, spin-polarised, light settings) on 4 vCPUs (Intel Xeon).", "The learned potential PET-OMat, finite-difference Hessian to precondition DFT's relaxation (5 atoms): 8 s on 4 vCPUs (AMD EPYC).", "VASP, LAK relaxation (5 atoms, 5×5×5 k-mesh, 3 steps): 64 s on 4 vCPUs (Intel Xeon).", "VASP, LAK single point with band energies (5 atoms, 256 k-points, bands at 89 k-points): 82 s on 4 vCPUs (Intel Xeon).", "Together these used 16 vCPU-minutes."]}}